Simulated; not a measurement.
{"formula": "LiAgO", "space_group": "I4/mmm", "property": "elastic stiffness", "method": {"name": "r²SCAN, from the stresses under strains of about 1% with the atoms relaxed, at 0 K", "program": "dft", "known_error": "In our tests of r²SCAN on semiconductors and insulators without moments, the bulk modulus was typically 6% from the measured one (167 crystals), and the shear modulus 4%, mostly too high (57)."}, "notes": ["The constants are the independent ones, in Voigt's notation, with x along a and y in the plane of a and b.", "The first three moduli are a polycrystal's, as Hill's means of Reuss's and Voigt's bounds, and they give the sound speeds and the Debye temperature. The hydrostatic bulk modulus is a single crystal's, in the limit of zero pressure. The minimum conductivity is Cahill's estimate of what vibrations alone would carry in the same solid fully disordered, at high temperature, and isn't the crystal's.", "An elastically stable crystal can still have unstable vibrations.", "The remaining notes are on the crystal's structure and ground state.", "r²SCAN puts Cu's and Ag's filled d levels too high, so such a compound's gap is typically 0.8 to 1.5 eV too narrow, and can close."], "caution": "Some of these results are doubtful; see the notes after them.", "values": {"bulk_modulus_GPa": 73.3, "shear_modulus_GPa": 25.5, "young_modulus_GPa": 68.5, "poisson_ratio": 0.34, "elastically_stable": true, "elastic_constants_GPa": {"C11": 119, "C12": 82.3, "C13": 42.8, "C33": 100, "C44": 14.7, "C66": 61.9}, "density_g_per_cm3": 5.49, "hydrostatic_bulk_modulus_GPa": 71.6, "bulk_modulus_bounds_GPa": [71.6, 74.9], "shear_modulus_bounds_GPa": [21.4, 29.6], "universal_anisotropy_index": 2.0, "bulk_over_shear_modulus": 2.87, "young_moduli_along_x_y_z_GPa": [59.9, 59.9, 82.0], "linear_compressibilities_along_x_y_z_per_TPa": [3.48, 3.48, 7.01], "longitudinal_sound_speed_km_per_s": 4.42, "transverse_sound_speed_km_per_s": 2.15, "mean_sound_speed_km_per_s": 2.42, "debye_temperature_K": 305, "minimum_lattice_thermal_conductivity_W_per_m_K": 0.87}, "structure": {"cell": {"a": 9.176, "c": 3.757}, "sites": [["Li", "8i", 0.3644, 0, 0], ["Ag", "8h", 0.3386, 0.3386, 0], ["O", "8j", 0.1778, 0.5, 0]], "relaxed_in": "r²SCAN", "starting_structure": "a calculated one from the Materials Project"}, "ground_state": {"method": "r²SCAN", "program": "dft", "energy_above_hull_meV_per_atom": 0, "magnetic_order": "none"}, "notes_on_the_results": {"notes": ["The crystal is so anisotropic that its polycrystal's shear modulus, and what follows from that, is only a rough guide."]}, "run_times": {"this_property": ["r²SCAN relaxation in a fixed cell for the elastic constants, 5 runs (12 atoms, 160 k-points): from 5 s (1 step) to 32 s (3 steps) on 4 vCPUs, summing to 91 s."]}}